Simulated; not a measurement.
{"step": "Al(N(CH3)2)(Cp)* → Al(Cp)* + N(CH3)2*", "abbreviations": {"Cp": "cyclopentadienyl, C5H5"}, "face": "Ni₂Al₃(10-11)", "about": "Part of a network of reactions for the thermal atomic layer deposition of Ni2Al3 on itself. The slab was cut from the crystal at rev-vdW-DF2's lattice (a = 4.023, c = 4.895 Å), and is 8.5 Å thick, with its lowest 56% of atoms held and Al outermost. In rev-vdW-DF2 it had the lowest surface energy of 27 endings of 9 low-index faces that aren't polar, each in its smallest cell, at chemical potentials midway between those of the film's equilibria with its two neighbouring solids. In rev-vdW-DF2's tests of this slab with Cl, CO and an adatom, a finer k-mesh than the energies' moved an energy of adsorption by up to 0.01 eV (0.9%), a wider cell (where the site was the same) by 0.01 eV (0.9%), and more held layers by 0.04 eV (2.9%), where the percentages are of those energies' mean size.", "method": "Plane-wave PAW DFT in our DFT code. rev-vdW-DF2 made the structures and vibrations, from starts that learned potentials proposed, and r²SCAN+rVV10, optB88-vdW and RPBE are single points on those structures. optB88-vdW is close kin to rev-vdW-DF2, so their agreement shows little, and RPBE has no dispersion, so it binds large fragments too weakly. A star marks what is adsorbed. Each fragment is alone in its cell on a clean face, where a film that grows is crowded and rough. Energies are electronic, with no zero-point energy unless they say so. The slab is Al60Ni30, with its lowest 50 atoms held, in a cell of 1.21 nm² by 27.5 Å, with a dipole correction. Its k-mesh is 2×2 shifted for structures and 3×3 for energies, which are extrapolated from a Gaussian smearing of 0.2 eV. Each energy had a search for lower electronic states. rev-vdW-DF2's also tested for a magnet, and the other methods have spin only where it found one. Wavenumbers are with the slab held still, so by the reduced mass the stretch of a bond to one of its atoms is too low, by up to about half where that atom is much the lighter. Reactants and products are each at their lowest found, and apart, from runs that aren't among those timed here. Atoms count as bonded within 1.22 times the sum of their covalent radii plus 0.1 Å, and hollows of different stacking aren't told apart.", "search": "The learned potential PET-MAD began 18 scans and 40 guesses with the bonds half made, and refined the lowest, which it also tried at 24 other places. Another learned potential climbed from 32 copies of the lowest tops. DFT tried 4 of the lowest paths, and a lower one may exist. Moves between sites and conformers are taken to be faster than the step. One calculator jumped between all these structures, which is the likely cause of any warning on its trajectory's energy.", "known_errors": ["Against 15 barriers of small molecules on Ru, Rh, Ir and NiAl, derived from measurements (three are those of functionals that match molecular beams, one of them RPBE), the mean absolute error was 0.41 eV (46% of the mean size) in rev-vdW-DF2, 0.50 (55%) in r²SCAN+rVV10, 0.35 (39%) in optB88-vdW and 0.16 (18%) in RPBE. On average rev-vdW-DF2 put the 7 from the gas 0.56 eV (77%) too low, the 5 splittings on the surface 0.29 eV (31%) too low and the 3 recombinations 0.28 eV (22%) too high. In rev-vdW-DF2, 29 differences between them of over 0.2 eV (0.87 on average) were 58% off, and 86% had the right sign. So rev-vdW-DF2 missed our pass mark (0.2 eV and 25%, with differences under 50% off and 85% right in sign). RPBE met it. Trends between faces are barely tested. No measured case had a halogen, a precursor or a large ligand, or was on Mo or a silicide.", "In all 26 whole reactions that were checked against tabulated enthalpies (of metal halides, carbonyls and RuO₄), all four methods put the way from the gaseous precursor to the film too far uphill, by a mean 1.6 to 1.9 eV a molecule (47% to 57% of the mean size). Their spread doesn't show this error, and how it's shared among the steps is unknown.", "A random 162 steps were searched again on PET-MAD alone, about three times as hard and from another seed. In rev-vdW-DF2 its top was over 0.1 eV lower (about 14% of a typical barrier) in 24, and that much higher in 11. Only 10 of the lower ones were converged saddles that lead to the products, and those were at most 0.5 eV lower.", "As a test of the program alone, VASP made r²SCAN+rVV10 single points on the same structures for 1099 steps of smaller fragments without spin. Its barriers differed from our DFT code's by a mean 0.004 eV (0.6% of their mean size), and by at most 0.03."], "outcome": "The top is a saddle that was converged on DFT's forces, with a negative curvature along its mode. DFT relaxations from its two sides gave the structures before and after it. Those could stop at 0.05 eV/Å, so either may be a shelf and no true minimum.", "top_above_the_reactants_eV": {"rev-vdW-DF2": 0.75, "r²SCAN+rVV10": 0.9, "optB88-vdW": 0.75, "RPBE": 0.26, "range": "0.64 eV, 96% of their mean size (0.15 eV without RPBE)"}, "reaction_energy_eV": {"rev-vdW-DF2": 0.0, "r²SCAN+rVV10": 0.04, "optB88-vdW": 0.07, "RPBE": -0.71, "range": "0.78 eV, 380% of their mean size (0.07 eV without RPBE)", "signs": "differ, but only by RPBE's"}, "rates": {"about": "By transition-state theory, at kT/h over the highest in free energy of the top and the two sides, with no tunnelling, diffusion or count of equivalent paths. Where two fragments meet, a constant is per site, and is to be multiplied by both coverages. The adsorbate's atoms vibrate harmonically on a rigid slab, with imaginary modes and those under 50 cm⁻¹ raised to that, which understates the entropy of what is loosely bound.", "°C": [200, 300, 400], "forward": {"rev-vdW-DF2_zero_point_change_to_the_top_eV": 0.02, "rev-vdW-DF2_prefactor_over_the_top_at_300_°C_per_s": "3.1e+14", "log10_rate_constant_per_s": {"rev-vdW-DF2": [6.2, 7.7, 8.8], "r²SCAN+rVV10": [4.6, 6.4, 7.6], "optB88-vdW": [6.2, 7.7, 8.8], "RPBE": [11.4, 12.0, 12.4], "range": [6.8, 5.6, 4.8], "range_without_RPBE": [1.6, 1.3, 1.2]}}, "backward": {"rev-vdW-DF2_zero_point_change_to_the_top_eV": -0.03, "rev-vdW-DF2_prefactor_over_the_top_at_300_°C_per_s": "6.0e+12", "log10_rate_constant_per_s": {"rev-vdW-DF2": [5.1, 6.5, 7.4], "r²SCAN+rVV10": [3.9, 5.5, 6.6], "optB88-vdW": [5.9, 7.1, 8.0], "RPBE": [2.8, 4.5, 5.8], "range": [3.1, 2.6, 2.2], "range_without_RPBE": [2.0, 1.6, 1.4]}}}, "in_rev-vdW-DF2": {"apart": {"Al(N(CH3)2)(Cp)*": "Al to 4 Al; N to 1 Al; C to 1 Al (×2)", "Al(Cp)*": "Al to 4 Al", "N(CH3)2*": "N to 2 Al"}, "along_the_path": {"before": {"eV_against_the_top_on_the_structures_mesh": -0.44, "parting_Al1–N6_Å": 2.0, "bonded": "Al to 3 Al; N to 1 Al"}, "top": {"eV_against_the_top_on_the_structures_mesh": 0.0, "parting_Al1–N6_Å": 3.16, "bonded": "Al to 2 Al; N to 1 Al"}, "after": {"eV_against_the_top_on_the_structures_mesh": -0.21, "parting_Al1–N6_Å": 4.34, "bonded": "Al to 4 Al; N to 1 Al"}}, "at_the_top": {"bonds_to_the_slab_Å": {"Al1–Al(s)": [2.67, 2.68], "N6–Al(s)": [1.9]}, "own_bonds_Å": {"C2–N6": 1.45, "N6–C7": 1.46, "Al1–C11": 2.29, "Al1–C13": 2.35, "C11–C13": 1.42, "Al1–C15": 2.32, "C13–C15": 1.42, "Al1–C17": 2.26, "C15–C17": 1.42, "Al1–C19": 2.24, "C11–C19": 1.43, "C17–C19": 1.42}, "bader_charge_e": -0.87, "bader_charges_e": {"Al1": 0.74, "C2": 0.33, "N6": -1.34, "C7": 0.33, "C11": -0.22, "C13": -0.17, "C15": -0.2, "C17": -0.22, "C19": -0.24}, "work_function_eV": {"clean": 3.87, "with_it": 3.53}, "largest_move_of_a_slab_atom_Å": 0.42, "wavenumbers_cm-1": "57i 37 44 49 74 101 111 123 127 202 214 224 239 249 274 297 407 503 579 587 777 781 802 836 839 869 878 922 1000 1007 1034 1051 1056 1066 1106 1117 1127 1199 1246 1342 1343 1376 1402 1403 1413 1419 1420 1429 1443 2795 2805 2874 2886 2915 2938 3127 3135 3143 3147 3157", "structure_Å": "Al1 0.00 0.00 2.39; C2 3.19 -2.36 2.82; H3 3.78 -3.31 2.84; H4 3.79 -1.59 2.32; H5 3.07 -2.05 3.88; N6 1.90 -2.52 2.17; C7 1.04 -3.37 2.98; H8 0.99 -3.00 4.02; H9 0.02 -3.40 2.57; H10 1.40 -4.43 3.02; C11 -0.60 -0.46 4.55; H12 -0.94 -1.45 4.83; C13 -1.42 0.63 4.15; H14 -2.50 0.60 4.04; C15 -0.58 1.73 3.83; H16 -0.91 2.69 3.45; C17 0.77 1.33 4.05; H18 1.65 1.94 3.87; C19 0.76 -0.02 4.49; H20 1.64 -0.62 4.74; Al(s) -1.41 -0.66 0.22; Al(s) 1.37 0.21 0.09; Al(s) 1.90 -2.71 0.28"}}, "run_times": ["a search for a fragment's poses with the learned potential PET-MAD (110 atoms): 1,219 s on 16 vCPUs (AMD EPYC).", "a search for a step's saddles with the learned potential PET-MAD (110 atoms): 1,372 s on 16 vCPUs (AMD EPYC).", "rev-vdW-DF2 search for a saddle and its ends in our DFT code, with the learned potential PET-MAD choosing the steps, 2 runs (110 atoms): 831 to 2,951 s each on 16 vCPUs (Intel Xeon).", "rev-vdW-DF2 relaxation of a slab in our DFT code (90 atoms): 31 s on 16 vCPUs (AMD EPYC).", "rev-vdW-DF2 single point on a slab in our DFT code, with a search for lower electronic states, 3 runs (90 to 110 atoms): 22 to 587 s each on 16 vCPUs (AMD EPYC, Intel Xeon).", "r²SCAN+rVV10 single point on a slab in our DFT code, with a search for lower electronic states, 2 runs (90 to 110 atoms): 172 to 209 s each on 16 vCPUs (AMD EPYC, Intel Xeon).", "optB88-vdW single point on a slab in our DFT code, with a search for lower electronic states, 2 runs (90 to 110 atoms): 48 to 123 s each on 16 vCPUs (AMD EPYC, Intel Xeon).", "RPBE single point on a slab in our DFT code, with a search for lower electronic states, 2 runs (90 to 110 atoms): 54 to 205 s each on 16 vCPUs (Intel Xeon).", "searches for saddles and their ends with a learned potential, and not DFT (110 atoms): 35 s on one shared H100.", "rev-vdW-DF2 force constants of an adsorbate by finite differences in our DFT code, 4 runs (110 atoms): 377 to 562 s each on 16 vCPUs (AMD EPYC)."]}